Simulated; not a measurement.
{"formula": "RbHg2MnBr8", "space_group": "P-1", "property": "band gap", "method": {"name": "HSE06, without phonons or spin–orbit coupling, but for the values that name the coupling", "program": "dft", "known_error": "We have no test on such magnets, and in our tests on 44 magnetic insulators of 3d metals HSE06 missed the measured gap by 0.7 eV on average."}, "notes": ["The least direct gap is taken within one spin.", "HSE06's band edges were sought on its k-mesh, at points where the ground state's bands lie at or near their edges, and where its own levels pointed to a narrower gap. So a place that symmetry doesn't fix is usually taken from those bands, and is only rough.", "HSE06 can hold up moments and open a false gap in a compound that is really a metal, as many with one d electron or a mixed valence are.", "That is with the moments along c, and is only an estimate, since a magnet's band edges may be other states in the two methods.", "Coordinates of k are in the reciprocal axes of the conventional cell.", "The remaining notes are on the crystal's structure and ground state.", "r²SCAN+U+rVV10 can choose the wrong magnetic order, or give one to a crystal that really has none."], "caution": "The crystal's structure or ground state is in some doubt; see the notes after the results.", "values": {"band_gap_eV": 1.19, "gap_type": "indirect", "valence_top_at": "near k = (0.18, 0.06, 0.42)", "conduction_bottom_at": "zone-boundary point k = (0.5, −0.5, 0.5)", "least_direct_gap_eV": 1.37, "least_direct_gap_at": "zone-boundary point k = (0.5, −0.5, 0)", "band_gap_with_spin_orbit_eV": 1.17, "sizes_of_the_largest_moments_within_atomic_spheres_μB": {"Mn": 3.93}}, "structure": {"cell": {"a": 6.784, "b": 6.577, "c": 9.263, "alpha": 114.64, "beta": 90.29, "gamma": 101.87}, "sites": [["Rb", "1a", 0, 0, 0], ["Hg", "2i", 0.4508, 0.7101, 0.2183], ["Mn", "1b", 0, 0, 0.5], ["Br", "2i", 0.0595, 0.6479, 0.2193], ["Br", "2i", 0.2715, 0.9156, 0.6457], ["Br", "2i", 0.2463, 0.2759, 0.4463], ["Br", "2i", 0.5163, 0.2934, 0.0965]], "relaxed_in": "r²SCAN+U+rVV10 (U = 1.7 eV on Mn)", "starting_structure": "a calculated one from the Alexandria database"}, "ground_state": {"method": "r²SCAN+U+rVV10", "program": "dft", "energy_above_hull_meV_per_atom": 49, "band_gap_eV": 0.47, "band_gap_with_spin_orbit_eV": 0.45, "magnetic_order": "ferromagnetic", "kind_of_order_is_decided_in_this_method": false}, "notes_on_the_results": {"notes": ["Both edges belong to the majority spin.", "The gap with spin–orbit coupling is HSE06's, less the 0.02 eV that the coupling takes from the gap in r²SCAN+U+rVV10 on this structure.", "The remaining notes are on the crystal's structure and ground state.", "The crystal's relaxation moved far from the starting structure.", "The magnetic order is undecided, since the lowest states are too close to rank with confidence.", "The gap depends on the order: in r²SCAN+U+rVV10 and on the same k-points, another state, with opposed spins and no net moment, has a gap that is 0.12 eV wider."]}, "run_times": {"this_property": ["HSE06 single point with band energies (12 atoms, 24 k-points, bands at 5 k-points, spin-polarised): 39 s on 16 vCPUs (Intel Xeon)."]}}